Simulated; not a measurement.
{"formula": "Ca2Os2O7", "space_group": "C2", "property": "magnetic ground state among collinear orders", "method": {"name": "r²SCAN", "program": "dft", "known_error": "On insulators without a U in our tests, it told rightly whether a magnet has a net moment or is an antiferromagnet in 124 of 135, missed measured ordered moments by 0.4 μB on average, and gave an order to 9 of 22 that really have none. Its competing phases and elements may have used one too. Put on one zero, their energies agreed within 0.13 meV per atom in nine of ten, but about one magnetic run in fifty ended in another state."}, "notes": ["The moments are spins alone, and a site's is that within a sphere whose radius is about 0.4 of its atom's shortest bond. That holds only a third to three quarters of a 4d or 5d ion's spin.", "A label such as Os2 counts that element's sites, in the structure's order.", "The values with spin–orbit coupling rest on a further run, with no atom moved and the spins started along c. All the others leave it out.", "The crystal's structure is within 0.1 Å of space group Imm2.", "With spin–orbit coupling a gap in r²SCAN is usually too narrow, so it needn't be nearer the real one than the gap without.", "The magnetic orders were compared without spin–orbit coupling, which is strong on Os, and can change which is lowest."], "caution": "Some of these results are doubtful; see the notes after them.", "structure": {"cell": {"a": 12.431, "b": 7.416, "c": 7.187, "beta": 125.29}, "sites": [["Ca", "4c", 0.0008, 0, 0.2507], ["Ca", "4c", 0.2438, 0.7579, 0.7431], ["Os", "4c", 0.0001, 0.5138, 0.7504], ["Os", "4c", 0.2492, 0.7648, 0.2489], ["O", "2a", 0, 0.439, 0], ["O", "2b", 0, 0.6161, 0.5], ["O", "4c", 0.131, 0.7012, 0.9265], ["O", "4c", 0.1311, 0.7059, 0.3407], ["O", "4c", 0.1316, 0.3343, 0.8296], ["O", "4c", 0.1344, 0.3369, 0.4338], ["O", "4c", 0.1516, 0.9955, 0.1505], ["O", "4c", 0.1575, 0.034, 0.6563]], "relaxed_in": "r²SCAN", "starting_structure": "a measured one from the Crystallography Open Database"}, "values": {"magnetic_order": "antiferromagnetic", "kind_of_order_is_decided_in_this_method": true, "net_moment_μB_per_formula_unit": 0.0, "site_moments_μB": {"Os2": [1.22, -1.22], "Os1": [1.04, -1.04], "O2": [0.13, -0.13], "O8": [0.16, -0.16], "O7": [0.13, -0.13], "O4": [0.12, -0.12]}, "with_spin_orbit": {"sizes_of_spin_moments_μB": {"Os": {"from": 0.99, "to": 1.17}, "O": {"from": 0.01, "to": 0.15}}}, "without_it_on_the_same_k_points": {"sizes_of_spin_moments_μB": {"Os": {"from": 1.04, "to": 1.22}, "O": {"from": 0.0, "to": 0.16}}}, "list_of_orders": [{"order": "spins opposed in none of the Os–Os pairs at 3.59 Å and all at 3.62 Å", "energy_meV_per_magnetic_atom": 0}, {"order": "the ground state's order (spins opposed in half of the Os–Os pairs at 3.59 Å and 3/4 at 3.62 Å)", "energy_meV_per_magnetic_atom": 0.6}, {"order": "spins opposed in all of the Os–Os pairs at 3.59 Å, half at 3.62 Å and all at 5.07 Å", "energy_meV_per_magnetic_atom": 8.9}, {"order": "spins opposed in all of the Os–Os pairs at 3.59 Å, half at 3.62 Å and none at 5.07 Å", "energy_meV_per_magnetic_atom": 9.3}]}, "ground_state": {"method": "r²SCAN", "program": "dft", "energy_above_hull_meV_per_atom": 0}, "notes_on_the_results": {"notes": ["By their coarse meshes of k-points, the list's energies can be several meV off.", "The crystal's relaxation began in space group Imma with 22 atoms in the primitive cell, and didn't keep that symmetry.", "Spins are opposed in half of the Os1–Os1 pairs at 3.59 Å and in 3/4 of the Os1–Os2 pairs at 3.62 Å. The pairs that O bridges at over 140° are Os–O–Os at 3.59 Å (146°), all opposed.", "This is the lowest state found from 12 collinear starts. The list's distances and energies, per Os, are from rougher runs with fewer k-points, on the structure relaxed from parallel spins. With the two compared states relaxed and with the full k-points, this state lies 35 meV per Os below the state that parallel spins led to. The order that is lowest in the list ends 35 meV per Os above this one. Some spins of a parallel start turned over by themselves, so there is no relaxed parallel state to compare with. The list leaves out further states, from +18.3 up. In the list, the state at 0 is a metal.", "This order ends lower than in the list, after a relaxation that shifts atoms by up to 0.14 Å.", "Without a U, the gap in r²SCAN of a compound with moments on an open d shell can be several times too narrow."]}}